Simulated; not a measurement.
{"material": "amorphous Sb₂₂S₆₀Se₁₈", "family": "infrared chalcogenide glasses", "design": {"base": "S", "second": "Se", "second_percent": 18, "third": "Sb", "third_percent": 22, "fourth": null, "fourth_percent": 0}, "nominal_atomic_percent": {"S": 60.0, "Sb": 22.0, "Se": 18.0}, "method": "One cell of this glass. A learned potential (a NEP) made a melt of about 100 atoms at 1400 K. The DFT code then cooled it on r²SCAN+rVV10's own forces, from 1200 to 300 K at 14 K/ps under 0.3 GPa, at Γ, with large-core PAW datasets, a cutoff of 300 eV, a smearing of 0.15 eV, steps of 7 fs and a loose convergence of the electrons. It then relaxed the atoms and the volume at 0 K, with its usual datasets. One cell's values scatter about the glass's. The load was chosen to bring six trial glasses near their measured densities when a learned potential cooled them. So fast a quench leaves more disorder than a real glass has, and the composition may really crystallise or unmix. The DFT code calculated the cells in r²SCAN+rVV10 at Γ, without spin. A cell counts as relaxed if no force is over 0.15 eV/Å. A learned potential proposes how the ions follow a strain or a field, and directions in which it slides are pinned. That can leave one cell's modulus a fifth too high. The moduli are Voigt's averages, an upper bound. Neighbours are counted within 0.4 Å of the sum of their covalent radii but not across four-membered rings, and their means are over the atoms. The mean bond length averages each kind of bond's median. The formation energy is from the elements' crystals, in the same build and at the same cutoff but on their own k-meshes, with no correction. The electrons' responses are plain r²SCAN's. ε∞ and the Born charges are by perturbation theory, on a shifted 2×2×2 mesh. The spectrum is the DFT code's, of independent electrons on a 2×2×2 mesh, with the empty bands raised by HSE06's shift. Tauc's line is fitted where α is 100,000 to 400,000 per cm. The index is at 1550 nm, from that spectrum alone. The index leaves out the defects' absorption, below the Tauc gap or under 0.25 eV in r²SCAN. From that cut up to the foot of the range of Tauc's fit, or to 0.2 eV above the cut if that is higher, ε₂ is capped by a curve of Tauc's form, (1 − cut/E)², which is scaled to meet the spectrum there, so that ε₂ falls to zero with no step. That shape is a choice. The cut, and the share of ε₂ that the cap keeps, are the whole glass's. A nearly gapless cell's index can be a fifth from the others'. In plain r²SCAN this cell's gap is 1.58 eV at Γ, but 1.42 eV on the spectrum's mesh, so a gap at Γ overstates its band gap.", "check_against_measurements": "None of these values has been checked against measurements.", "atoms_in_the_cell": {"S": 60, "Sb": 22, "Se": 18}, "density_g_per_cm3": 3.523, "youngs_modulus_gpa": null, "mean_coordination": 2.26, "mean_bond_length_angstrom": 2.359, "formation_energy_ev_per_atom": -0.064, "static_dielectric_constant": 11.338, "refractive_index": 2.522, "tauc_gap_ev": 1.904, "bulk_modulus_gpa": null, "shear_modulus_gpa": null, "electronic_dielectric_constant": 6.666, "hse06_gap_between_levels_at_gamma_ev": 2.141, "failures": [], "structure_relaxed_by_dft": {"cubic_cell_side_angstrom": 14.161, "positions_angstrom": {"S": [[11.227, 4.09, 12.736], [4.166, 9.456, 0.076], [7.638, 12.657, 3.315], [13.234, 9.256, 12.623], [9.574, 1.325, 11.735], [9.414, 3.542, 2.317], [13.608, 9.194, 6.653], [5.06, 5.79, 1.643], [5.42, 10.65, 8.025], [2.14, 0.281, 2.331], [10.685, 5.579, 7.435], [2.893, 12.867, 6.944], [5.657, 0.574, 0.928], [11.55, 5.83, 11.704], [8.089, 12.954, 9.539], [8.011, 8.216, 7.93], [7.223, 1.671, 4.218], [7.607, 0.984, 0.433], [4.18, 6.521, 10.927], [11.135, 9.47, 9.299], [6.766, 7.3, 13.011], [9.947, 10.252, 2.817], [8.725, 3.063, 4.226], [4.988, 13.121, 14.057], [1.92, 0.446, 9.537], [7.814, 10.748, 13.331], [11.317, 13.357, 3.214], [10.399, 7.228, 12.651], [9.182, 10.71, 11.751], [8.282, 5.096, 1.58], [8.289, 4.849, 10.546], [5.05, 3.853, 0.814], [7.444, 5.876, 5.615], [2.435, 12.436, 12.037], [3.825, 3.818, 13.373], [4.417, 2.036, 7.776], [12.793, 11.202, 12.378], [8.105, 2.815, 7.529], [3.678, 13.928, 12.498], [1.703, 2.834, 4.476], [8.069, 14.025, 4.766], [12.71, 12.025, 0.121], [11.491, 1.179, 2.705], [13.809, 10.55, 3.27], [7.094, 7.858, 6.118], [13.12, 0.282, 11.645], [2.139, 5.87, 3.358], [1.975, 2.223, 10.552], [0.538, 3.068, 13.364], [14.088, 11.69, 9.208], [8.742, 6.764, 2.71], [13.693, 6.449, 0.115], [9.412, 11.33, 6.644], [1.058, 4.13, 3.04], [0.544, 5.866, 10.685], [7.983, 10.949, 10.091], [0.498, 13.887, 3.379], [3.108, 6.366, 1.631], [5.522, 8.575, 3.366], [3.893, 11.636, 2.941]], "Sb": [[12.889, 4.137, 0.482], [4.102, 9.991, 4.805], [1.127, 7.515, 6.092], [4.461, 12.781, 8.857], [10.202, 9.024, 7.039], [13.869, 0.118, 13.951], [11.13, 6.793, 2.051], [7.948, 2.972, 12.601], [9.577, 12.439, 1.71], [2.25, 1.045, 7.154], [8.416, 7.17, 11.103], [2.577, 5.605, 9.251], [2.208, 10.638, 0.895], [12.11, 4.887, 5.58], [1.55, 6.403, 12.868], [13.61, 9.285, 9.108], [7.689, 13.894, 11.84], [11.86, 12.681, 8.927], [5.746, 10.378, 1.737], [13.709, 2.619, 11.078], [6.616, 4.765, 7.663], [10.204, 3.439, 8.644]], "Se": [[11.48, 12.089, 6.431], [11.563, 1.216, 0.482], [4.958, 4.521, 11.551], [13.045, 0.855, 8.212], [3.395, 11.074, 10.52], [0.219, 5.197, 6.901], [2.705, 7.927, 8.131], [6.083, 11.194, 5.991], [3.359, 1.594, 3.722], [12.17, 7.235, 4.387], [4.732, 3.639, 6.239], [1.364, 9.123, 12.652], [7.903, 8.695, 0.113], [0.66, 12.0, 4.598], [1.122, 9.022, 2.628], [6.17, 1.727, 11.163], [11.289, 1.741, 6.902], [11.373, 9.28, 1.373]]}}, "notes_on_the_results": {"why_null": "Values of youngs_modulus_gpa, bulk_modulus_gpa and shear_modulus_gpa that aren't known to be sound are left out."}, "run_times": ["melt and quench on a learned NEP in LAMMPS, and an anneal on PET-MAD-S 1.6, of which only 4 hot melts are used here, 6 runs (100 atoms): 814 to 1,200 s each on 4 vCPUs (AMD EPYC, Intel Xeon).", "r²SCAN+rVV10 dynamics in the DFT code, for one of a quench's four stages, 16 runs (100 atoms): 250 to 440 s each on one H100.", "r²SCAN+rVV10 relaxation, 4 runs (100 atoms): 88 to 147 s each on 8 vCPUs (AMD EPYC).", "r²SCAN optical spectrum and HSE06 levels in the DFT code, 4 runs (100 atoms): 71 to 266 s each on 16 vCPUs (AMD EPYC, Intel Xeon).", "r²SCAN+rVV10 elastic constants in the DFT code, with the ions' moves proposed by the learned potential PET-MAD-S 1.6, 4 runs (100 atoms): 233 to 350 s each on 16 vCPUs (AMD EPYC, Intel Xeon).", "r²SCAN response to a field in the DFT code, 4 runs (100 atoms): 18 to 23 s each on one H100.", "r²SCAN+rVV10 force constants in the DFT code, along moves proposed by the learned potential PET-MAD-S 1.6, 4 runs (100 atoms): 131 to 215 s each on 16 vCPUs (AMD EPYC)."]}